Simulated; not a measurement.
{"subject": "Diffusion of one Pt adatom at a B step (with a triangular microfacet) of Pd(111)", "series": ["Adatoms at a B step (with a triangular microfacet) of Pd(111), in which the adatom changes", "Pt adatoms at a B step (with a triangular microfacet) of metals' close-packed faces, in which the substrate's metal changes"], "substrate": "The cell has Pd₉₆ and one adatom, in 10.96 × 12.85 Å at 90°, and is 24.9 Å high. It was cut from the fcc crystal (a = 3.875 Å in PBEsol), with close-packed rows along x, and its lowest 48 atoms are held. The slab is the vicinal (3 3 2) face, whose straight steps have no kinks and lie only five or six rows apart. The clean slab was relaxed in each semilocal method, also from one random shake, which found nothing lower by over 0.02 eV. No other reconstruction was tried, whatever the real face does.", "method": {"PBEsol": "Plane-wave PAW in the DFT code, with a cutoff of 420 eV (the middle of a smooth one), 3 × 3 k-points centred on Γ, Gaussian smearing of 0.15 eV extrapolated to zero, and a dipole correction. Sites and saddles were run without spin, unless a test of each found a lower magnetic state. Each site and saddle is converged to 0.03 eV/Å on DFT's own forces, and each saddle's DFT curvature along its path is negative or nearly zero, unless a doubt says otherwise. Forces had an SCF tolerance of 1e-6 eV an atom, which is looser than the default. Each energy had the default, and the program's search for lower electronic states. In a magnetic slab that search keeps the order of the slab's moments.", "r²SCAN+rVV10": "Converged in the same way at its own lattice constant (+0.4%), with a cutoff of 570 eV. Its points began at PBEsol's, and it had no search of its own for other sites or paths.", "RPBE": "Converged in the same way at its own lattice constant (+2.7%), with a cutoff of 420 eV. Its points began at PBEsol's, and it had no search of its own for other sites or paths.", "search": "The learned potential PET-MAD-S v1.6.0, corrected to this case's 28 PBEsol points, proposed the structures. From 19 unlike places it found 7 sites and traced 5 paths between sites, and 3 exchanges with one surface atom, of which DFT followed the lowest if it came within about 0.6 eV of the hops. Every energy here is DFT's, but which sites a saddle joins, and the stability of each point in other directions, rest on that corrected potential.", "left_out": "The energies have no zero-point or thermal part, and no spin–orbit coupling. The cell is neutral, and the surface has no defects but those named."}, "known_errors": ["Against 5 measured barriers along steps, r²SCAN+rVV10's median error is 35% (0.27 eV), and against 10 measured Ehrlich–Schwoebel barriers it is 0.15 eV (120% of their mean size), with 0.68 eV the worst. PBEsol's are 39% and 136%, and RPBE's 30% and 98%. Always guessing the median measured value would err by 18% and 0.05 eV (44%), so both miss our marks. It was noticed afterwards that one measured descent probably counts from a trap at the step's brink. Counted so, r²SCAN+rVV10's median error falls to 0.10 eV (85%), which still misses. Real steps have kinks, at which descent can be easier. On flat faces, mostly of metals, r²SCAN+rVV10's barriers have a median error of 26% against 87 measurements, which misses our mark of 20%.", "Against 26 measured adsorption energies of metal atoms, nearly all on metals, r²SCAN+rVV10's median error is 26% (0.53 eV; always guessing the measured median gives 15%), and it binds too strongly in 21. That misses our mark of 10%.", "A harder search from other starts, begun on another potential, was made for 7 random cases of this sort (1 slower one had not ended, and may do worse). It changed none of 27 barriers by over 0.03 eV, and 1 more had a value in only one of the searches. Rearranged structures are only met by chance, and it met one over 0.1 eV below the usual search's lowest in none of those cases.", "In 4 random cases at steps, one more layer with a finer k-mesh and more vacuum changed barriers by a mean of 0.02 eV (4% of their mean size) and at most 0.05 eV, and adsorption energies by a mean of 0.01 eV (1% or less of their mean size) and at most 0.01 eV. It changed one case's Ehrlich–Schwoebel barriers by more, from +0.09 to -0.06 eV by a hop, and from -0.07 to -0.16 by exchange. Wider terraces weren't tried. "], "meanings": "An adsorption energy is from the clean slab and the free atom, and is negative where the atom binds. The terrace's hop runs along the step, between the first and second rows behind the edge's own. A barrier for descending counts from the lowest site at the brink, or from the terrace's if the brink has none. An Ehrlich–Schwoebel barrier is the descent's saddle less that of the terrace's hop. In an exchange the adatom takes the place of an atom of the edge, and pushes it out to the step's foot. Exchange on the terrace and along the foot isn't covered, though on some (100) faces it is the terrace's easier move.", "doubts": ["Some of these results are doubtful; see the notes after them."], "energies_eV": {"barrier for hopping on the terrace": {"PBEsol": 0.15, "r²SCAN+rVV10": 0.17, "RPBE": 0.146}, "barrier for hopping along the step's foot": {"PBEsol": 0.712, "r²SCAN+rVV10": 0.654, "RPBE": 0.563}, "barrier for descending by a hop": {"PBEsol": 0.844, "r²SCAN+rVV10": 0.733, "RPBE": 0.606}, "Ehrlich–Schwoebel barrier, by a hop": {"PBEsol": 0.63, "r²SCAN+rVV10": 0.582, "RPBE": 0.409}, "barrier for descending by exchange": {"PBEsol": 0.218, "r²SCAN+rVV10": 0.154, "RPBE": 0.197}, "Ehrlich–Schwoebel barrier, by exchange": {"PBEsol": 0.004, "r²SCAN+rVV10": 0.003, "RPBE": 0.0}, "energy at the step's foot, from the terrace": {"PBEsol": -1.06, "r²SCAN+rVV10": -1.023, "RPBE": -0.795}, "adsorption energy at the step's foot": {"PBEsol": -5.645, "r²SCAN+rVV10": -5.344, "RPBE": -4.178}, "adsorption energy in the rearranged structure": {"PBEsol": -6.013}}, "agreement_between_methods": ["The barrier for hopping along the step's foot spans 0.149 eV among these 3 methods, or 23% of their mean size.", "The adsorption energy at the step's foot spans 1.467 eV among these 3 methods, or 29% of their mean size.", "Of descent by a hop and descent by exchange, descent by exchange is lower in PBEsol, r²SCAN+rVV10 and RPBE."], "rates_per_second": {"about": "At 25, 100, 250 and 400 °C, for crossing one copy of that saddle from the site that its barrier counts from, by transition-state theory with no tunnelling or recrossing. Every method takes PBEsol's prefactors, which treat the adatom alone, on a held slab, as a quantum harmonic oscillator. The prefactors haven't been checked against measurements, and an error of 0.1 eV in a barrier changes a rate 49-fold at 25 °C and 5.6-fold at 400 °C.", "hopping on the terrace": {"prefactor": "1.7e12, 1.7e12, 1.7e12, 1.7e12 (from vibrations of 2.1, 2.2 and 4.2 THz at the site, and 2.8 and 4.1 THz across the saddle)", "note": "The barrier is under 3 kT from 400 °C in PBEsol, r²SCAN+rVV10 and RPBE. The motion is then no longer by separate hops, and the rate is only a scale.", "PBEsol": "5.0e9, 1.6e10, 6.1e10, 1.3e11", "r²SCAN+rVV10": "2.3e9, 8.6e9, 3.9e10, 9.1e10", "RPBE": "5.8e9, 1.8e10, 6.7e10, 1.4e11", "fastest_over_slowest": "2.5, 2.1, 1.7, 1.5"}, "hopping along the step's foot": {"prefactor": "1.9e12, 1.9e12, 1.9e12, 1.9e12 (from vibrations of 2.2, 3.3 and 3.6 THz at the site, and 3.3 and 4.0 THz across the saddle)", "PBEsol": "1.8e0, 4.6e2, 2.6e5, 8.9e6", "r²SCAN+rVV10": "1.7e1, 2.8e3, 9.6e5, 2.4e7", "RPBE": "5.8e2, 4.8e4, 7.2e6, 1.2e8", "fastest_over_slowest": "3.3e2, 1.0e2, 27, 13"}, "descending by a hop": {"prefactor": "1.8e12, 1.8e12, 1.8e12, 1.8e12 (from vibrations of 2.1, 2.3 and 4.2 THz at the site, and 2.7 and 4.1 THz across the saddle)", "PBEsol": "9.8e-3, 7.2e0, 1.3e4, 8.7e5", "r²SCAN+rVV10": "7.4e-1, 2.3e2, 1.6e5, 5.9e6", "RPBE": "1.0e2, 1.2e4, 2.6e6, 5.3e7", "fastest_over_slowest": "1.1e4, 1.6e3, 2.0e2, 61"}, "descending by exchange": {"prefactor": "1.7e12, 1.7e12, 1.7e12, 1.7e12 (assumed to be that for hopping on the terrace, so these rates may be tenfold off or more)", "note": "The barrier is under 3 kT from 400 °C in r²SCAN+rVV10. The motion is then no longer by separate hops, and the rate is only a scale.", "PBEsol": "3.5e8, 1.9e9, 1.4e10, 4.0e10", "r²SCAN+rVV10": "4.3e9, 1.4e10, 5.6e10, 1.2e11", "RPBE": "8.0e8, 3.7e9, 2.2e10, 5.7e10", "fastest_over_slowest": "12, 7.3, 4.1, 3"}}, "sites_and_saddles_in_PBEsol": {"terrace site": {"nearest_neighbours_A": "2 Pd at 2.52, 1 Pd at 2.53", "distance_beyond_the_edge's_row_A": -3.03, "height_over_the_edge's_row_A": 1.98, "most_displaced_atom_of_the_slab": "Pd, by 0.09 Å", "adatom's_Bader_charge_e": -0.15, "adatom's_Hirshfeld_moment_muB": 0.0, "change_in_the_work_function_eV": -0.14, "atoms_around_the_adatom_A": "Pt 0.00 0.00 0.00; Pd 1.45 1.07 -1.76; Pd -1.45 1.07 -1.76; Pd 0.00 -1.32 -2.15; Pd 0.00 3.31 -1.42; Pd 2.74 -1.27 -2.12; Pd -2.74 -1.27 -2.12"}, "saddle on the terrace": {"energy_over_the_terrace_site_eV": 0.15, "nearest_neighbours_A": "1 Pd at 2.47, 1 Pd at 2.48, 1 Pd at 2.75", "distance_beyond_the_edge's_row_A": -3.53, "height_over_the_edge's_row_A": 1.96, "most_displaced_atom_of_the_slab": "Pd, by 0.20 Å", "adatom's_Bader_charge_e": -0.15, "adatom's_Hirshfeld_moment_muB": 0.0, "change_in_the_work_function_eV": -0.12, "adatom's_rough_share_of_the_motion_along_the_path": 0.9, "atoms_around_the_adatom_A": "Pt 0.00 0.00 0.00; Pd -0.90 -0.88 -2.13; Pd 0.64 1.67 -1.71; Pd 1.85 -0.76 -1.89; Pd -2.12 1.47 -1.55; Pd 0.53 -3.10 -2.42; Pd 3.32 1.55 -1.63; Pd -0.82 3.85 -1.31; Pd 0.53 0.42 -4.10; Pd -3.59 -0.79 -2.02"}, "site at the brink": {"energy_over_the_terrace_site_eV": -0.064, "nearest_neighbours_A": "1 Pd at 2.50, 2 Pd at 2.53", "distance_beyond_the_edge's_row_A": -0.77, "height_over_the_edge's_row_A": 1.94, "most_displaced_atom_of_the_slab": "Pd, by 0.09 Å", "adatom's_Bader_charge_e": -0.17, "adatom's_Hirshfeld_moment_muB": 0.0, "change_in_the_work_function_eV": -0.07, "atoms_around_the_adatom_A": "Pt 0.00 0.00 0.00; Pd 0.00 -1.27 -2.16; Pd 1.41 1.16 -1.75; Pd -1.42 1.16 -1.75; Pd 2.72 -1.20 -2.08; Pd -2.73 -1.20 -2.08"}, "saddle of the descent by a hop": {"energy_over_the_terrace_site_eV": 0.78, "nearest_neighbours_A": "2 Pd at 2.44", "distance_beyond_the_edge's_row_A": 1.08, "height_over_the_edge's_row_A": 1.65, "most_displaced_atom_of_the_slab": "Pd, by 0.10 Å", "adatom's_Bader_charge_e": -0.17, "adatom's_Hirshfeld_moment_muB": 0.0, "change_in_the_work_function_eV": 0.02, "adatom's_rough_share_of_the_motion_along_the_path": 0.98, "atoms_around_the_adatom_A": "Pt 0.00 0.00 0.00; Pd -1.47 -0.76 -1.80; Pd 1.47 -0.75 -1.80; Pd 0.00 -3.02 -2.13; Pd 0.00 0.58 -3.66; Pd -4.14 -0.76 -1.81; Pd 4.14 -0.76 -1.80; Pd -1.37 2.89 -3.30; Pd 1.37 2.89 -3.30"}, "saddle of the descent by exchange": {"energy_over_the_terrace_site_eV": 0.154, "nearest_neighbours_A": "1 Pd at 2.46, 1 Pd at 2.48, 1 Pd at 2.65, 1 Pd at 2.77", "distance_beyond_the_edge's_row_A": -0.86, "height_over_the_edge's_row_A": 1.62, "most_displaced_atom_of_the_slab": "Pd, by 0.82 Å", "adatom's_Bader_charge_e": -0.17, "adatom's_Hirshfeld_moment_muB": 0.0, "change_in_the_work_function_eV": -0.02, "adatom's_rough_share_of_the_motion_along_the_path": 0.29, "atoms_around_the_adatom_A": "Pt 0.00 0.00 0.00; Pd -0.55 1.94 -1.41; Pd 1.01 -1.31 -1.85; Pd -1.73 -1.12 -1.67; Pd 2.15 1.09 -1.37; Pd -3.13 1.17 -1.45; Pd -0.43 0.15 -3.72; Pd -0.43 -3.50 -2.16"}, "site at the step's foot": {"energy_over_the_terrace_site_eV": -1.06, "nearest_neighbours_A": "1 Pd at 2.55, 2 Pd at 2.61, 2 Pd at 2.62", "distance_beyond_the_edge's_row_A": 2.3, "height_over_the_edge's_row_A": -0.12, "most_displaced_atom_of_the_slab": "Pd, by 0.20 Å", "adatom's_Bader_charge_e": -0.17, "adatom's_Hirshfeld_moment_muB": 0.0, "change_in_the_work_function_eV": 0.04, "atoms_around_the_adatom_A": "Pt 0.00 0.00 0.00; Pd 0.00 -1.00 -2.35; Pd 1.40 1.38 -1.72; Pd -1.40 1.38 -1.72; Pd 1.38 -2.21 -0.25; Pd -1.38 -2.21 -0.25; Pd 2.75 -0.92 -2.18; Pd -2.75 -0.92 -2.18; Pd 0.00 3.68 -1.37"}, "saddle along the step's foot": {"energy_over_the_terrace_site_eV": -0.348, "nearest_neighbours_A": "1 Pd at 2.46, 1 Pd at 2.48, 2 Pd at 2.70", "distance_beyond_the_edge's_row_A": 2.24, "height_over_the_edge's_row_A": -0.09, "most_displaced_atom_of_the_slab": "Pd, by 0.26 Å", "adatom's_Bader_charge_e": -0.16, "adatom's_Hirshfeld_moment_muB": 0.0, "change_in_the_work_function_eV": 0.01, "adatom's_rough_share_of_the_motion_along_the_path": 0.88, "atoms_around_the_adatom_A": "Pt 0.00 0.00 0.00; Pd 0.00 -2.46 -0.19; Pd 0.00 1.57 -1.92; Pd -1.36 -0.87 -2.16; Pd 1.36 -0.87 -2.16; Pd -2.71 -2.23 -0.27; Pd 2.71 -2.23 -0.27; Pd -2.74 1.44 -1.77; Pd 2.74 1.44 -1.77"}, "rearranged structure": {"energy_over_the_terrace_site_eV": -1.428, "nearest_neighbours_A": "1 Pd at 2.61, 1 Pd at 2.62, 1 Pd at 2.67, 1 Pd at 2.68, 1 Pd at 2.69, 1 Pd at 2.70, 1 Pd at 2.72, 1 Pd at 2.75", "distance_beyond_the_edge's_row_A": 0.01, "height_over_the_edge's_row_A": -0.04, "most_displaced_atom_of_the_slab": "Pd, by 2.62 Å, with its neighbours 1 Pd at 2.59, 1 Pt at 2.61, 1 Pd at 2.64, 1 Pd at 2.68, 1 Pd at 2.71 Å", "adatom's_Bader_charge_e": -0.19, "adatom's_Hirshfeld_moment_muB": 0.0, "change_in_the_work_function_eV": -0.01, "atoms_around_the_adatom_A": "Pt 0.00 0.00 0.00; Pd 1.25 2.26 0.40; Pd 0.00 -1.08 -2.39; Pd -1.35 -2.29 -0.27; Pd -1.37 1.36 -1.85; Pd 1.37 -2.30 -0.27; Pd -2.70 0.00 0.07; Pd 2.71 0.04 0.07; Pd 1.38 1.29 -2.00; Pd -2.74 -1.04 -2.36; Pd 2.75 -1.07 -2.36; Pd -0.03 3.66 -1.43"}}, "clean_surface": {"work_function_eV": {"PBEsol": 5.19, "r²SCAN+rVV10": 5.08, "RPBE": 4.87}, "largest_Hirshfeld_moment_of_an_atom_muB": {"PBEsol": 0.0, "r²SCAN+rVV10": 0.47, "RPBE": 0.37}}, "free_atom": {"moment_muB": {"PBEsol": 2.0, "r²SCAN+rVV10": 2.0, "RPBE": 2.0}, "has_fractional_occupations_in": ["PBEsol"]}, "notes_on_the_results": {"doubts": ["The search met a structure in which the atom has gone beneath the surface, or displaced or reacted with its atoms, and which is 0.37 eV lower in PBEsol. So any barriers are those of a metastable adatom. In PBEsol that structure is the exchange's end.", "For the terrace site, saddle on the terrace, site at the brink, saddle of the descent by a hop, saddle of the descent by exchange, site at the step's foot, saddle along the step's foot, rearranged structure and clean slab, the program warned in PBEsol that it couldn't rule out a lower magnetic state.", "The clean slab is magnetic in r²SCAN+rVV10 (up to 0.47 μB on an atom) and RPBE (up to 0.37 μB on an atom), but not in PBEsol. That magnetism may be an error of the functional, which its values then carry."]}, "run_times": ["r²SCAN+rVV10 relaxation of a bulk metal in the DFT code (1 atoms): 9 s on 8 vCPUs (AMD EPYC).", "r²SCAN+rVV10 relaxation of a clean slab (96 atoms): 2,330 s on 16 vCPUs (Intel Xeon).", "PBEsol relaxation of a bulk metal in the DFT code (1 atoms): 7 s on 8 vCPUs (AMD EPYC).", "PBEsol relaxation of a clean slab, 2 runs (96 atoms): 336 to 835 s each on 16 vCPUs (AMD EPYC, AMD EPYC 9755).", "search for sites and paths on the learned potential PET-MAD-S v1.6.0 (97 atoms): 282 s on 8 vCPUs (Intel Xeon).", "PBEsol single points that steer the search in the DFT code, 6 runs (97 atoms): 12 to 24 s each on one H100.", "search for sites and paths on the learned potential PET-MAD-S v1.6.0, corrected to the DFT points so far, 2 runs (97 atoms): 377 to 602 s each on 8 vCPUs (AMD EPYC).", "PBEsol points that settle a minimum, and its search for lower states, in the DFT code, 4 runs (97 atoms): 50 to 67 s each on one H100.", "PBEsol points that settle a saddle, and its search for lower states, in the DFT code, 4 runs (97 atoms): 61 to 70 s each on one H100.", "PBEsol single point of a clean slab, with the search for lower states, in the DFT code (96 atoms): 1,041 s on 16 vCPUs (AMD EPYC).", "PBEsol states of a free atom in the DFT code (1 atoms): 16 s on 8 vCPUs (AMD EPYC).", "PBEsol single points for the adatom's vibrations in the DFT code, 6 runs (97 atoms): 22 to 43 s each on one H100.", "r²SCAN+rVV10 single point of a clean slab, with the search for lower states, in the DFT code (96 atoms): 43 s on one H100.", "r²SCAN+rVV10 states of a free atom in the DFT code (1 atoms): 323 s on 8 vCPUs (AMD EPYC).", "r²SCAN+rVV10 points that settle a minimum, and its search for lower states, in the DFT code, 3 runs (97 atoms): 61 to 84 s each on one H100.", "r²SCAN+rVV10 points that settle a saddle, and its search for lower states, in the DFT code, 4 runs (97 atoms): 77 to 113 s each on one H100.", "RPBE relaxation of a bulk metal in the DFT code (1 atoms): 12 s on 8 vCPUs (AMD EPYC).", "RPBE relaxation of a clean slab, 2 runs (96 atoms): 258 to 980 s each on 16 vCPUs (AMD EPYC 9755).", "RPBE single point of a clean slab, with the search for lower states, in the DFT code (96 atoms): 571 s on 16 vCPUs (AMD EPYC).", "RPBE states of a free atom in the DFT code (1 atoms): 24 s on 8 vCPUs (AMD EPYC).", "RPBE points that settle a minimum, and its search for lower states, in the DFT code, 3 runs (97 atoms): 40 to 55 s each on one H100.", "RPBE points that settle a saddle, and its search for lower states, in the DFT code, 4 runs (97 atoms): 47 to 66 s each on one H100."]}